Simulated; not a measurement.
{"formula": "Ca2Al5", "space_group": "C2/m", "property": "orbital make-up of the electronic states", "method": {"name": "r²SCAN, with Löwdin's projections of the states", "program": "our DFT code", "known_error": "In our tests on 61 crystals, our DFT code and VASP agreed within 0.05 eV on a centre and 1 point on a share nine times in ten, but another choice of orbitals often changes a share by 10 to 60% of itself, and typically moves a centre by 0.1 eV, or by 0.3 for an early metal's d and 0.7 for a metal's p."}, "notes": ["Our DFT code projects the states on free atoms' orbitals, made orthogonal by Löwdin's method, and our own script averages over energy, so counts and shares are approximate.", "A shell's centre is the mean energy of the middle 80% of its filled states, over all its element's atoms, and its marks are the means around their 10% and 90% points. Its count includes its share of the bonds, so a formally empty shell has one too.", "Energies are from the Fermi level, and states are counted down to −17 eV. A shell may have gaps between its marks, so its centre is a mean and needn't be a level. Weight in a distant band can pull a mark far out, and the centre too.", "Densities of states are of both spins, and are converged to about 5%, except beside narrow peaks and in dips. Those at the Fermi level are averaged over about 0.1 eV, so beside a steep edge they take in its tail.", "The rest of the states lies in shells that aren't named, such as most elements' outer s, or in no orbital, as between the atoms. Most metals' empty p shells aren't projected on, so their neighbours' counts and shares take in part of that weight.", "The empty d shell of Ca is projected on for the shares, and not for the counts.", "The d shell of Ca is wide enough to take in part of the neighbours' states, so its weight at the Fermi level can be too high."], "structure": {"cell": {"a": 11.134, "b": 4.382, "c": 6.913, "beta": 116.1}, "sites": [["Ca", "4i", 0.3494, 0, 0.223], ["Al", "2a", 0, 0, 0], ["Al", "4i", 0.0917, 0, 0.4258], ["Al", "4i", 0.351, 0, 0.7412]], "relaxed_in": "r²SCAN", "starting_structure": "a calculated one from the Alexandria database"}, "values": {"filled_shells": {"Al 3p": {"electrons_per_atom": 2.5, "centre_eV": -2.96, "lower_mark_eV": -6.8, "upper_mark_eV": -0.7}}, "states_at_the_fermi_level_per_eV_per_atom": 0.3, "mean_states_per_eV_per_atom_in_ranges_from_the_fermi_level": {"−1.5 to 0 eV": 0.42, "−0.3 to 0 eV": 0.28, "0 to 0.3 eV": 0.35, "0 to 1.5 eV": 0.42}, "shares_at_the_fermi_level_percent": {"Al 3p": 52, "Ca 3d": 28, "the rest": 20}, "states_at_the_fermi_level_per_eV_per_atom_of_its_element": {"Ca 3d": 0.29, "Al 3p": 0.21}}, "ground_state": {"method": "r²SCAN", "program": "our DFT code", "energy_above_hull_meV_per_atom": 43, "magnetic_order": "none"}, "notes_on_the_results": {"notes": ["Within 1.5 eV of the Fermi level the density of states, per eV and atom and averaged over about 0.1 eV, is highest (0.59) at −1.15 eV. Within 1.5 eV of the Fermi level it is lowest (0.28) at −0.15 eV."]}, "run_times": {"this_property": ["Our DFT code, r²SCAN single point with density of states, 2 runs (7 atoms, 486 k-points, 2,816-point k-mesh for the density of states): 18 to 19 s each on 16 vCPUs (AMD EPYC).", "Of these, the runs added for the analysis of the shells (methods run: r²SCAN) used 5.1 vCPU-minutes.", "Of these, the runs added for the analysis of the Fermi level (methods run: r²SCAN) used 4.8 vCPU-minutes.", "A calculation may also rest on runs that weren't added for it."]}}